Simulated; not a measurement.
{"formula": "CsTl2Sn2Cl7", "space_group": "Imm2", "property": "Bader charges", "method": {"name": "r²SCAN+rVV10, with Bader's analysis of the density", "program": "our DFT code", "known_error": "In our tests on over 100 crystals, our DFT code's and VASP's mean charges of an element differed by 0.01 e in the median, and by about 0.3 e at most, in perchlorates, where our DFT code's match a calculation with all the electrons."}, "notes": ["A Bader charge is not an oxidation state: in a salt it's usually smaller, and in an alloy it also counts how the atoms share the space.", "Our own script averages the atoms' charges, and gives any maximum of the density on a bond between two like atoms of a non-metal or metalloid to those atoms.", "The values leave out spin–orbit coupling.", "The remaining notes are on the crystal's structure and ground state.", "Without spin–orbit coupling, the gap in r²SCAN+rVV10 of a halide of Tl or Pb is typically about 10% too narrow.", "With spin–orbit coupling a gap in r²SCAN+rVV10 is usually too narrow, so it needn't be nearer the real one than the gap without."], "structure": {"cell": {"a": 5.564, "b": 23.523, "c": 6.188}, "sites": [["Cs", "2a", 0, 0, 0], ["Tl", "4d", 0, 0.2848, 0.4106], ["Sn", "4d", 0, 0.388, 0.009], ["Cl", "2b", 0, 0.5, 0.1032], ["Cl", "4d", 0, 0.1104, 0.5028], ["Cl", "4d", 0, 0.2677, 0.8877], ["Cl", "4d", 0, 0.4108, 0.6123]], "relaxed_in": "r²SCAN+rVV10", "starting_structure": "a calculated one from the Alexandria database"}, "values": {"mean_charges_e": {"Cs": 0.9, "Tl": 0.73, "Sn": 1.3, "Cl": -0.71}, "mean_basin_volumes_Å3": {"Cs": 40.6, "Tl": 32.1, "Sn": 23.0, "Cl": 33.9}}, "ground_state": {"method": "r²SCAN+rVV10", "program": "our DFT code", "energy_above_hull_meV_per_atom": 62, "magnetic_order": "none"}, "notes_on_the_results": {"notes": ["The basins leave out 4% of the cell, where the density is under 0.001 electrons per bohr³."]}, "run_times": {"this_property": ["Our DFT code, r²SCAN+rVV10 single point with Bader charges (12 atoms, 100 k-points): 89 s on 4 vCPUs (Intel Xeon)."]}}